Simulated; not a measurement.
{"step": "O–H → H on another O, sought towards the channel's middle, in a cell of charge +1", "site": "one of the stack's own O atoms", "place": "3.9 Å into the amorphous InGaZnO₄ from interface 2, amorphous InGaZnO₄ over amorphous Al₂O₃", "stack": "amorphous Al₂O₃ on amorphous InGaZnO₄", "series": ["a proton's hop in amorphous InGaZnO₄, towards the channel's middle, in a stack of amorphous Al₂O₃ on amorphous InGaZnO₄, by its depth at interface 2, amorphous InGaZnO₄ over amorphous Al₂O₃"], "model": "The clean cell has 270 atoms and is 11.0 × 11.0 Å in the plane. It repeats 14 Å of amorphous InGaZnO₄ and 11 Å of amorphous Al₂O₃, with no vacuum. The periodic stack has 14 Å of amorphous InGaZnO₄ and 11 Å of amorphous Al₂O₃, with two abrupt interfaces and no hydrogen. Both glasses were melted and quenched together, with walls to keep their cations from mixing, on the learned potential NEP89, and then annealed on the learned potential PET-MAD, while a restraint kept the layers from polarising along the normal. This one was chosen from 8 that r²SCAN relaxed, by their energies, gaps, built-in fields and odd coordinations. r²SCAN aged it by keeping whichever of 630 local disturbances lowered it, and relaxed its atoms and its period at a fixed area. The disorder of so small a cell leaves a built-in field of about 0.4 V/nm in the amorphous InGaZnO₄, in r²SCAN. It is one model of many possible local structures.", "method": "Plane-wave PAW DFT in our DFT code, with waves that fade out about a cutoff of 510 eV and end at 561, the one k-point (¼, ¼, ¼) and 0.01 eV of Gaussian smearing. A model of springs sketched routes for this step, with its possible partners and the sides from which they meet. A learned potential followed those, and proposed 2 routes. The meta-GGA r²SCAN took a single point at each one's top, and relaxed the ends of each, with all atoms free in a fixed lattice. It ran a climbing-image nudged elastic band of five inner images on 1 of them. The screened hybrid HSE06 then relaxed that route's ends and band again. The values in the double range-separated hybrid HISS are single points on HSE06's structures. A charge's periodic images are removed by this study's own solution of Komsa and Pasquarello's model for layered dielectrics. A band edge is the bulk's in the same functional, lined up by the potential in its layer. Every functional's start, top and end were solved with a search for lower electronic states. This is one step at one site of one model, and another mechanism can be lower. The energies have no vibrations, tunnelling or temperature.", "known_errors": "Against 10 measured activation energies of H₂'s reaction with dangling bonds and of the H's loss, with zero-point terms, HSE06 was 0.35 eV off on average (16% of their size). That missed our marks, but beat predicting no change between like cases. The others' mean misses were: HISS 0.36 eV (17%), r²SCAN 0.39 eV (18%). At the Si and Ge of a channel, its barriers counted from H₂ in the gas were on average 0.33 eV too low (21%), and its energies to free an H atom 0.48 eV too high (18%). Some of the measured barriers count from H₂ dissolved in the oxide, which could move that first error by 0.1 eV (6%) either way. Those are all in Si, SiGe, SiC or SiO₂, and no other material's, passivant's or step's energy was checked. In 162 cases drawn at random, a wider search from another seed found a top over 0.1 eV lower in r²SCAN for 11, by up to 1.05 eV (65% of its barrier). In 124 cases, VASP's r²SCAN barrier on the same structures differed by 0.01 eV on average (0.9%).", "notes": ["In HSE06 and r²SCAN an atom over 5 Å away moves by over 0.4 Å between the ends, so the energies may include a change in the stack itself.", "In r²SCAN another route's start, with the reactants placed otherwise, lies 0.16 eV under this one's, so the barrier from there is that much higher.", "In r²SCAN another route's end, with the products placed otherwise, lies 0.22 eV under this one's, so the barrier from there is that much higher."], "conventions": "The reaction energy is the end's less the start's. Each is this route's own local minimum, with the reactants or the products side by side, and their lowest form can lie well under it. Atoms keep their numbers in the clean stack, but for added ones and the site's own H, which follow those, and z runs across the layers. Each near atom is given in one periodic image, so a bond may cross the cell's edge. An IAO charge is an atom's charge in our DFT code's intrinsic atomic orbitals. This thin cell's gap is wider than the bulk's, so it can hold a carrier on atoms that it would leave in a thick layer.", "bonds_in_HSE06": {"broken": ["Ga16–O88", "Al187–O249", "O238–H271"], "formed": ["Ga16–O238", "Ga17–O238", "Zn60–O68", "O88–Al155", "O95–H271"]}, "barrier_eV": {"HSE06": 0.21, "HISS": 0.25, "r²SCAN": 0.17}, "reverse_barrier_eV": {"HSE06": 0.74, "HISS": 0.82, "r²SCAN": 0.73}, "reaction_energy_eV": {"HSE06": -0.53, "HISS": -0.58, "r²SCAN": -0.57}, "agreement_of_the_functionals": {"spread_of_the_barrier": "0.08 eV, or 38% of HSE06's barrier", "all_give_the_reaction_energy_one_sign": true}, "paths": {"HSE06": {"distance_along_it_angstrom": [0.0, 0.75, 1.38, 1.95, 2.47, 3.0, 3.61], "uncorrected_energy_eV": [0.0, 0.1, 0.17, -0.04, -0.22, -0.47, -0.55], "lengths_angstrom": {"Ga16–O88": [1.94, 2.05, 2.69, 2.89, 3.0, 3.11, 3.13], "Ga16–O238": [2.37, 2.36, 2.01, 1.93, 1.93, 1.93, 1.93], "Ga17–O238": [2.72, 2.75, 2.74, 2.63, 2.43, 2.18, 2.06], "Zn60–O68": [2.46, 2.5, 2.49, 2.33, 2.24, 2.16, 2.11], "O88–Al155": [2.88, 2.34, 1.95, 1.92, 1.91, 1.9, 1.9], "O95–H271": [1.55, 1.53, 1.28, 0.99, 0.97, 0.98, 0.99], "Al187–O249": [2.19, 2.41, 2.44, 2.46, 2.47, 2.47, 2.5], "O238–H271": [1.0, 1.01, 1.12, 1.59, 1.9, 2.21, 2.34]}}, "r²SCAN": {"distance_along_it_angstrom": [0.0, 0.65, 1.27, 1.83, 2.35, 3.0, 3.51], "uncorrected_energy_eV": [0.0, 0.06, 0.13, -0.06, -0.25, -0.54, -0.58], "lengths_angstrom": {"Ga16–O88": [1.94, 2.03, 2.6, 2.82, 2.95, 3.09, 3.1], "Ga16–O238": [2.35, 2.35, 2.02, 1.95, 1.94, 1.94, 1.94], "Ga17–O238": [2.72, 2.74, 2.74, 2.64, 2.43, 2.13, 2.05], "Zn60–O68": [2.41, 2.44, 2.44, 2.29, 2.21, 2.13, 2.1], "O88–Al155": [2.85, 2.38, 1.97, 1.93, 1.92, 1.91, 1.91], "O95–H271": [1.58, 1.55, 1.28, 1.0, 0.98, 0.99, 0.99], "Al187–O249": [2.18, 2.36, 2.46, 2.47, 2.48, 2.49, 2.52], "O238–H271": [1.01, 1.01, 1.13, 1.58, 1.91, 2.27, 2.35]}}}, "hydrogen's_vibrations_in_r²SCAN": {"moving_atoms_with_all_others_held": ["H271"], "harmonic_modes_per_cm": {"start": [1041, 1229, 2741], "top": [924, 1257, 1549], "end": [892, 1201, 3090]}, "note": "The top's unstable mode needs atoms that are held here, so it isn't among these, and the top's zero-point term keeps a mode too many.", "zero_point_energy_to_add_eV": {"barrier": {"H": -0.079, "D": -0.056}, "reverse_barrier": {"H": -0.09, "D": -0.064}, "reaction_energy": {"H": 0.011, "D": 0.008}}}, "rates": {"about": "Estimates as (kT/h) exp(−barrier/kT), with any zero-point term above, and with no entropy or tunnelling. They are for atoms that already lie as at that end, so the supply of a reactant isn't in them. A barrier under 0.15 eV has none, nor has a path with no top between its ends, or an end that is held or that lies over a dip. The isotope ratio is from the harmonic partition functions of the modes above. An error of 0.1 eV is a factor of 18 at 125 °C, and of 6 at 400 °C.", "forward at 125 °C": {"log10_per_second": {"HISS": 10.8}, "rate_over_that_with_D_for_every_moving_H": 1.9}, "forward at 400 °C": {"log10_per_second": {"HISS": 11.9}, "rate_over_that_with_D_for_every_moving_H": 1.4}, "reverse at 125 °C": {"log10_per_second": {"HSE06": 4.7, "HISS": 3.7, "r²SCAN": 4.8}, "spread_in_decades": 1.1, "rate_over_that_with_D_for_every_moving_H": 2.1}, "reverse at 400 °C": {"log10_per_second": {"HSE06": 8.3, "HISS": 7.7, "r²SCAN": 8.4}, "spread_in_decades": 0.7, "rate_over_that_with_D_for_every_moving_H": 1.5}}, "electrons_in_HSE06": {"gap of amorphous InGaZnO₄, eV": 2.62, "start": {"iao_charges": {"H271": 0.36, "O95": -0.94, "O238": -0.83}}, "top": {"iao_charges": {"H271": 0.36, "O95": -0.92, "O238": -0.84}}, "end": {"iao_charges": {"H271": 0.36, "O95": -0.81, "O238": -0.88}}}, "ends_in_HSE06": {"start": [{"atom": "H271", "bonds_angstrom": {"O238": 1.003}}, {"atom": "O95", "bonds_angstrom": {"Ga17": 1.866, "Zn60": 2.031, "In23": 2.229}, "bond_angles_degrees": [92.1, 122.7, 142.4]}, {"atom": "O238", "bonds_angstrom": {"H271": 1.003, "Ga19": 1.842, "Zn58": 2.039}, "bond_angles_degrees": [103.5, 105.9, 117.2]}], "end": [{"atom": "H271", "bonds_angstrom": {"O95": 0.988}}, {"atom": "O95", "bonds_angstrom": {"H271": 0.988, "Ga17": 2.018, "Zn60": 2.193, "In23": 2.276}, "bond_angles_degrees": [81.4, 92.2, 96.0, 110.5, 114.3, 155.9]}, {"atom": "O238", "bonds_angstrom": {"Ga19": 1.854, "Ga16": 1.935, "Zn58": 2.021, "Ga17": 2.057}, "bond_angles_degrees": [88.9, 95.6, 105.9, 108.1, 121.7, 132.0]}]}, "near_atoms_in_HSE06_angstrom": {"start": {"H271": [-0.06, 0.03, -0.16], "O238": [0.07, 0.44, -1.07], "O95": [0.04, -0.18, 1.37], "Ga17": [1.84, 0.05, 0.96], "Ga16": [-1.99, -0.6, -1.6], "Zn58": [0.8, 2.31, -0.72], "O126": [-1.37, -2.04, -0.65], "Ga19": [1.35, -0.32, -2.16], "In23": [-1.38, 1.54, 1.54], "O232": [-2.63, 0.59, -0.36], "O131": [2.67, -0.41, -0.8], "O243": [2.03, 1.86, 0.78], "Zn60": [-1.26, -1.43, 2.3], "O227": [-1.0, 2.82, -0.15], "O116": [-1.23, -0.22, -3.23], "O64": [2.84, -1.35, 1.54], "O140": [-2.6, 0.09, 2.46], "O258": [-0.15, 1.92, 3.16], "O263": [0.09, -2.97, 2.6], "O96": [1.56, 0.83, -3.53], "Ga13": [0.21, 0.36, 4.05], "O68": [-3.36, -2.68, 2.03], "O88": [-3.62, -1.27, -2.4], "Al155": [-3.88, -1.69, -5.24], "Al187": [4.29, -0.76, -6.6], "O249": [2.82, -2.21, -7.34]}, "top, those over 0.1 Å from the start": {"H271": [0.0, 0.0, 0.0], "O95": [0.05, -0.17, 1.27], "Ga16": [-1.68, -0.44, -1.54], "O232": [-2.69, 0.6, -0.45], "O88": [-3.83, -1.36, -2.89], "Al155": [-3.84, -1.62, -4.83], "Al187": [4.42, -0.66, -6.51]}, "end, those over 0.1 Å from the start": {"H271": [-0.42, -1.04, 0.74], "O238": [0.43, 0.35, -0.94], "O95": [-0.15, -0.39, 1.44], "Ga17": [1.67, 0.02, 0.67], "Ga16": [-1.33, -0.32, -1.38], "O126": [-1.17, -1.96, -0.55], "Ga19": [1.62, -0.29, -2.21], "O232": [-2.53, 0.61, -0.37], "O131": [2.93, -0.38, -0.88], "Zn60": [-1.63, -1.53, 2.6], "O116": [-1.16, -0.15, -3.16], "O64": [2.52, -1.44, 1.35], "O140": [-2.72, 0.13, 2.48], "O258": [-0.16, 1.79, 3.06], "O263": [-0.02, -3.0, 2.66], "O96": [1.67, 0.87, -3.57], "O88": [-3.82, -1.38, -2.95], "Al155": [-3.8, -1.62, -4.84], "Al187": [4.48, -0.62, -6.5]}}, "run_times": ["r²SCAN relaxation in our DFT code (270 atoms): 71 s on 16 vCPUs (AMD EPYC).", "r²SCAN single point with a search for lower states in our DFT code, 4 runs (270 to 271 atoms): 128 to 142 s each on 16 vCPUs (AMD EPYC).", "sketches of the reaction's routes from a model of springs: 6 s on 2 vCPUs (AMD EPYC).", "searches for saddles and their ends with a learned potential, and not DFT (271 atoms): 47 s on one shared H100.", "r²SCAN single point in our DFT code, 2 runs (271 atoms): 39 to 41 s each on 16 vCPUs (AMD EPYC).", "r²SCAN relaxation of a reaction's end in our DFT code, 4 runs (271 atoms): 89 to 192 s each on 16 vCPUs (AMD EPYC).", "r²SCAN elastic band in our DFT code (271 atoms): 778 s on 16 vCPUs (AMD EPYC).", "HSE06 relaxation in our DFT code (270 atoms): 19 s on one H200.", "HSE06 single point with a search for lower states in our DFT code, 4 runs (270 to 271 atoms): 35 to 42 s each on one H200.", "HSE06 relaxation of a reaction's end in our DFT code (271 atoms): 419 s on 16 vCPUs (AMD EPYC).", "HSE06 relaxation of a reaction's end in our DFT code (271 atoms): 16 s on one H200.", "HSE06 elastic band in our DFT code (271 atoms): 92 s on one H100.", "HISS single point with a search for lower states in our DFT code, 2 runs (271 atoms): 62 to 66 s each on one H200.", "HISS single point with a search for lower states in our DFT code, 2 runs (270 to 271 atoms): 63 to 74 s each on one H100.", "r²SCAN displacements of hydrogen in our DFT code, 3 runs (271 atoms): 138 to 176 s each on 16 vCPUs (AMD EPYC)."]}